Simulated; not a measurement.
{"series": "A free film of tetragonal (P4₂/nmc) HfO2 with (101) faces, 6 layers of cations thick, at its crystal's own lattice, with both faces ended alike, doped with 1 × (2 N for O and 1 O vacancy) in the cell", "what_changes": "the ending", "about": "These values are gathered from the members' own records, and the series may have further members that aren't given here. A pair of members is compared in the methods that have both. The methods disagree on it if two put it in opposite orders, each by more than any stated margin, and it's otherwise too close to tell if one is within that margin. Signs are counted likewise. A percentage is null where the mean size is within the margin. Agreement between methods doesn't show that they're right.", "quantities": [{"quantity": "the segregation energy from the middle to the top layer, in eV for each atom of the first-named dopant", "methods_and_checks": ["Single points, in VASP unless another code is named, on r²SCAN+rVV10 structures that the learned potential PET-MAD searched, at 0 K with static nuclei. One-shot HSE06 is HSE06's energy and levels on r²SCAN+rVV10's orbitals, without self-consistency. Each member is in the lowest form that was found to keep its phase and its dopants' depth, and their sites in those needn't be alike. r²SCAN+rVV10's segregation energies, against 4 estimated from annealed surfaces (Y in ZrO2 and Al2O3, Ca in MgO and Mg in Al2O3): 143% off on average (our mark is 50%), and 3 are too large in size; 4 of 4 have the right sign. This missed our marks. Their trends across dopants, and the solution energies, are unchecked. A search with twice the effort, from another seed, found a lower form, by over 0.05 eV a cell, in 3 of 35 of the dopants' depths that keep their phase. The largest gain was 1.05 eV a cell, or 70% of their mean solution energy."], "members": [{"member": "bare", "note": "Its record lists doubts. With the dopants in the middle, the bonds of a face's layer change by 0.35 Å, though the film passes our mark, so the values that count from it include that rearrangement.", "r²SCAN+rVV10": -0.304, "r²SCAN": -0.321, "PBEsol": -0.281, "LDA": -0.273, "one-shot HSE06": -0.32}, {"member": "2 × (H2O taken up) on each face", "note": "The film leaves its phase with the dopants in the second layer, so no value here counts from that. The undoped film may have such a lower form too, whether or not its own record has found one, so this doesn't show that the dopants cause it.", "r²SCAN+rVV10": -1.062, "r²SCAN": -1.086, "PBEsol": -0.902, "LDA": -0.82, "one-shot HSE06": -1.006}], "agreement": {"margin": 0.03, "all methods": {"on_each_member's_sign": {"agree": 2, "disagree": 0}, "on_each_pair's_order": {"agree": 1, "disagree": 0}}, "r²SCAN against r²SCAN+rVV10": {"on_each_member's_sign": {"agree": 2, "disagree": 0}, "on_each_pair's_order": {"agree": 1, "disagree": 0}, "mean_difference": -0.0205, "mean_absolute_difference_as_percent_of_the_mean_size": 3.0, "mean_absolute_difference_in_changes_between_members_as_percent_of_their_mean_size": 0.9}, "PBEsol against r²SCAN+rVV10": {"on_each_member's_sign": {"agree": 2, "disagree": 0}, "on_each_pair's_order": {"agree": 1, "disagree": 0}, "mean_difference": 0.0915, "mean_absolute_difference_as_percent_of_the_mean_size": 13.4, "mean_absolute_difference_in_changes_between_members_as_percent_of_their_mean_size": 18.1}, "LDA against r²SCAN+rVV10": {"on_each_member's_sign": {"agree": 2, "disagree": 0}, "on_each_pair's_order": {"agree": 1, "disagree": 0}, "mean_difference": 0.137, "mean_absolute_difference_as_percent_of_the_mean_size": 20.0, "mean_absolute_difference_in_changes_between_members_as_percent_of_their_mean_size": 27.8}, "one-shot HSE06 against r²SCAN+rVV10": {"on_each_member's_sign": {"agree": 2, "disagree": 0}, "on_each_pair's_order": {"agree": 1, "disagree": 0}, "mean_difference": 0.02, "mean_absolute_difference_as_percent_of_the_mean_size": 5.3, "mean_absolute_difference_in_changes_between_members_as_percent_of_their_mean_size": 9.5}}}, {"quantity": "the solution energy in the middle, against free NH3 and H2O at 0 K, in eV for each atom of the first-named dopant", "methods_and_checks": ["Single points, in VASP unless another code is named, on r²SCAN+rVV10 structures that the learned potential PET-MAD searched, at 0 K with static nuclei. One-shot HSE06 is HSE06's energy and levels on r²SCAN+rVV10's orbitals, without self-consistency. Each member is in the lowest form that was found to keep its phase and its dopants' depth, and their sites in those needn't be alike. r²SCAN+rVV10's segregation energies, against 4 estimated from annealed surfaces (Y in ZrO2 and Al2O3, Ca in MgO and Mg in Al2O3): 143% off on average (our mark is 50%), and 3 are too large in size; 4 of 4 have the right sign. This missed our marks. Their trends across dopants, and the solution energies, are unchecked. A search with twice the effort, from another seed, found a lower form, by over 0.05 eV a cell, in 3 of 35 of the dopants' depths that keep their phase. The largest gain was 1.05 eV a cell, or 70% of their mean solution energy."], "members": [{"member": "bare", "note": "Its record lists doubts. With the dopants in the middle, the bonds of a face's layer change by 0.35 Å, though the film passes our mark, so the values that count from it include that rearrangement.", "r²SCAN+rVV10": 2.997, "r²SCAN": 2.913, "PBEsol": 2.666, "LDA": 2.949, "one-shot HSE06": 2.667}, {"member": "2 × (H2O taken up) on each face", "note": "The film leaves its phase with the dopants in the second layer, so no value here counts from that. The undoped film may have such a lower form too, whether or not its own record has found one, so this doesn't show that the dopants cause it.", "r²SCAN+rVV10": 2.619, "r²SCAN": 2.565, "PBEsol": 2.293, "LDA": 2.507, "one-shot HSE06": 2.315}], "agreement": {"margin": 0.03, "all methods": {"on_each_member's_sign": {"agree": 2, "disagree": 0}, "on_each_pair's_order": {"agree": 1, "disagree": 0}}, "r²SCAN against r²SCAN+rVV10": {"on_each_member's_sign": {"agree": 2, "disagree": 0}, "on_each_pair's_order": {"agree": 1, "disagree": 0}, "mean_difference": -0.069, "mean_absolute_difference_as_percent_of_the_mean_size": 2.5, "mean_absolute_difference_in_changes_between_members_as_percent_of_their_mean_size": 7.9}, "PBEsol against r²SCAN+rVV10": {"on_each_member's_sign": {"agree": 2, "disagree": 0}, "on_each_pair's_order": {"agree": 1, "disagree": 0}, "mean_difference": -0.329, "mean_absolute_difference_as_percent_of_the_mean_size": 11.7, "mean_absolute_difference_in_changes_between_members_as_percent_of_their_mean_size": 1.3}, "LDA against r²SCAN+rVV10": {"on_each_member's_sign": {"agree": 2, "disagree": 0}, "on_each_pair's_order": {"agree": 1, "disagree": 0}, "mean_difference": -0.08, "mean_absolute_difference_as_percent_of_the_mean_size": 2.8, "mean_absolute_difference_in_changes_between_members_as_percent_of_their_mean_size": 16.9}, "one-shot HSE06 against r²SCAN+rVV10": {"on_each_member's_sign": {"agree": 2, "disagree": 0}, "on_each_pair's_order": {"agree": 1, "disagree": 0}, "mean_difference": -0.317, "mean_absolute_difference_as_percent_of_the_mean_size": 11.3, "mean_absolute_difference_in_changes_between_members_as_percent_of_their_mean_size": 6.9}}}, {"quantity": "the solution energy in the top layer, against free NH3 and H2O at 0 K, in eV for each atom of the first-named dopant", "methods_and_checks": ["Single points, in VASP unless another code is named, on r²SCAN+rVV10 structures that the learned potential PET-MAD searched, at 0 K with static nuclei. One-shot HSE06 is HSE06's energy and levels on r²SCAN+rVV10's orbitals, without self-consistency. Each member is in the lowest form that was found to keep its phase and its dopants' depth, and their sites in those needn't be alike. r²SCAN+rVV10's segregation energies, against 4 estimated from annealed surfaces (Y in ZrO2 and Al2O3, Ca in MgO and Mg in Al2O3): 143% off on average (our mark is 50%), and 3 are too large in size; 4 of 4 have the right sign. This missed our marks. Their trends across dopants, and the solution energies, are unchecked. A search with twice the effort, from another seed, found a lower form, by over 0.05 eV a cell, in 3 of 35 of the dopants' depths that keep their phase. The largest gain was 1.05 eV a cell, or 70% of their mean solution energy."], "members": [{"member": "bare", "note": "Its record lists doubts. With the dopants in the middle, the bonds of a face's layer change by 0.35 Å, though the film passes our mark, so the values that count from it include that rearrangement.", "r²SCAN+rVV10": 2.692, "r²SCAN": 2.592, "PBEsol": 2.385, "LDA": 2.675, "one-shot HSE06": 2.347}, {"member": "2 × (H2O taken up) on each face", "note": "The film leaves its phase with the dopants in the second layer, so no value here counts from that. The undoped film may have such a lower form too, whether or not its own record has found one, so this doesn't show that the dopants cause it.", "r²SCAN+rVV10": 1.557, "r²SCAN": 1.479, "PBEsol": 1.392, "LDA": 1.687, "one-shot HSE06": 1.309}], "agreement": {"margin": 0.03, "all methods": {"on_each_member's_sign": {"agree": 2, "disagree": 0}, "on_each_pair's_order": {"agree": 1, "disagree": 0}}, "r²SCAN against r²SCAN+rVV10": {"on_each_member's_sign": {"agree": 2, "disagree": 0}, "on_each_pair's_order": {"agree": 1, "disagree": 0}, "mean_difference": -0.089, "mean_absolute_difference_as_percent_of_the_mean_size": 4.2, "mean_absolute_difference_in_changes_between_members_as_percent_of_their_mean_size": 1.9}, "PBEsol against r²SCAN+rVV10": {"on_each_member's_sign": {"agree": 2, "disagree": 0}, "on_each_pair's_order": {"agree": 1, "disagree": 0}, "mean_difference": -0.236, "mean_absolute_difference_as_percent_of_the_mean_size": 11.1, "mean_absolute_difference_in_changes_between_members_as_percent_of_their_mean_size": 12.5}, "LDA against r²SCAN+rVV10": {"on_each_member's_sign": {"agree": 2, "disagree": 0}, "on_each_pair's_order": {"agree": 1, "disagree": 0}, "mean_difference": 0.0565, "mean_absolute_difference_as_percent_of_the_mean_size": 3.5, "mean_absolute_difference_in_changes_between_members_as_percent_of_their_mean_size": 13.0}, "one-shot HSE06 against r²SCAN+rVV10": {"on_each_member's_sign": {"agree": 2, "disagree": 0}, "on_each_pair's_order": {"agree": 1, "disagree": 0}, "mean_difference": -0.297, "mean_absolute_difference_as_percent_of_the_mean_size": 14.0, "mean_absolute_difference_in_changes_between_members_as_percent_of_their_mean_size": 8.5}}}, {"quantity": "the change in the top's vacuum level over the bottom's, with the dopants in the top layer, in eV", "methods_and_checks": [{"for": ["bare"], "about": "Single points, in VASP unless another code is named, on r²SCAN+rVV10 structures that the learned potential PET-MAD searched, at 0 K with static nuclei. One-shot HSE06 is HSE06's energy and levels on r²SCAN+rVV10's orbitals, without self-consistency. Each member is in the lowest form that was found to keep its phase and its dopants' depth, and their sites in those needn't be alike. It hasn't been checked against measurements. A search with twice the effort, from another seed, found a lower form, by over 0.05 eV a cell, in 3 of 35 of the dopants' depths that keep their phase. The largest gain was 1.05 eV a cell, or 70% of their mean solution energy. A doped film often has several nearly tied forms, and which is lowest can change the vacuum's step by 1 eV, or as much as its whole size."}, {"for": ["2 × (H2O taken up) on each face"], "about": "Single points, in VASP unless another code is named, on r²SCAN+rVV10 structures that the learned potential PET-MAD searched, at 0 K with static nuclei. One-shot HSE06 is HSE06's energy and levels on r²SCAN+rVV10's orbitals, without self-consistency. Each member is in the lowest form that was found to keep its phase and its dopants' depth, and their sites in those needn't be alike. It hasn't been checked against measurements. A search with twice the effort, from another seed, found a lower form, by over 0.05 eV a cell, in 3 of 35 of the dopants' depths that keep their phase. The largest gain was 1.05 eV a cell, or 70% of their mean solution energy. With hydrogen on the faces, the levels depend on which of several nearly tied arrangements is lowest. In 33 of our first 94 watered films with several forms, those within 0.1 eV of each other differed by over 0.5 eV in the vacuum's step, and by up to 1.9 eV, or 30% of an ionisation energy. A doped film often has several nearly tied forms, and which is lowest can change the vacuum's step by 1 eV, or as much as its whole size."}], "members": [{"member": "bare", "note": "Its record lists doubts. With the dopants in the middle, the bonds of a face's layer change by 0.35 Å, though the film passes our mark, so the values that count from it include that rearrangement.", "r²SCAN+rVV10": 0.3, "r²SCAN": 0.3, "PBEsol": 0.26, "LDA": 0.24}, {"member": "2 × (H2O taken up) on each face", "note": "The film leaves its phase with the dopants in the second layer, so no value here counts from that. The undoped film may have such a lower form too, whether or not its own record has found one, so this doesn't show that the dopants cause it.", "r²SCAN+rVV10": -0.35, "r²SCAN": -0.36, "PBEsol": -0.35, "LDA": -0.33}], "agreement": {"margin": 0.05, "all methods": {"on_each_member's_sign": {"agree": 2, "disagree": 0}, "on_each_pair's_order": {"agree": 1, "disagree": 0}}, "r²SCAN against r²SCAN+rVV10": {"on_each_member's_sign": {"agree": 2, "disagree": 0}, "on_each_pair's_order": {"agree": 1, "disagree": 0}, "mean_difference": -0.005, "mean_absolute_difference_as_percent_of_the_mean_size": 1.5, "mean_absolute_difference_in_changes_between_members_as_percent_of_their_mean_size": 1.5}, "PBEsol against r²SCAN+rVV10": {"on_each_member's_sign": {"agree": 2, "disagree": 0}, "on_each_pair's_order": {"agree": 1, "disagree": 0}, "mean_difference": -0.02, "mean_absolute_difference_as_percent_of_the_mean_size": 6.2, "mean_absolute_difference_in_changes_between_members_as_percent_of_their_mean_size": 6.2}, "LDA against r²SCAN+rVV10": {"on_each_member's_sign": {"agree": 2, "disagree": 0}, "on_each_pair's_order": {"agree": 1, "disagree": 0}, "mean_difference": -0.02, "mean_absolute_difference_as_percent_of_the_mean_size": 12.3, "mean_absolute_difference_in_changes_between_members_as_percent_of_their_mean_size": 12.3}}}]}